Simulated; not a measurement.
{"formula": "AgIrTeO6", "space_group": "P-31c", "property": "relaxed structure and formation energy", "method": {"name": "r²SCAN", "program": "The DFT code, and the DFT code for spin–orbit coupling, in r²SCAN's locally collinear form", "known_error": "On oxides and halides in our tests, it missed measured formation enthalpies by 0.07 eV per atom and volumes by 1% on average. Its competing phases and elements may have used any of our builds. Put on one zero, their energies agreed within 0.13 meV per atom in nine of ten, but about one magnetic run in fifty ended in another state."}, "notes": ["A learned potential took the relaxation's first steps, and DFT finished it. No distortion of lower symmetry was looked for, except any that an order of spins or orbitals brings, so the crystal may be unstable against one.", "The values with spin–orbit coupling rest on a further run, with no atom moved and the spins started along c. All the others leave it out.", "The hull is built from a list of measured and predicted phases of these elements, in the same method. Most of those were relaxed by a learned potential and then loosely by DFT, which in a few left the potential's cell as it was.", "In our tests the cohesive energies of 22 transition metals missed by 0.4 eV per atom on average, and a compound carries its elements' errors in proportion.", "The formation energy is relative to fcc Ag, fcc Ir, trigonal Te and O₂ molecules.", "Our list of phases has no other structure of this formula, so none was compared.", "The magnetic orders were compared without spin–orbit coupling, which is strong on Ir, and can change which is lowest.", "r²SCAN can choose the wrong magnetic order, or give one to a crystal that really has none."], "caution": "Some of these results are doubtful; see the notes after them.", "values": {"formation_energy_eV_per_atom": -0.777, "energy_above_hull_meV_per_atom": 22, "cohesive_energy_eV_per_atom": 4.03, "band_gap_eV": 0.07, "gap_is_direct": false, "least_direct_gap_eV": 0.09, "density_g_per_cm3": 7.5, "volume_Å3_per_atom": 12.88, "magnetic_order": "antiferromagnetic", "kind_of_order_is_decided_in_this_method": false, "net_moment_μB_per_formula_unit": 0.0, "formation_energy_with_spin_orbit_eV_per_atom": -0.779, "band_gap_with_spin_orbit_eV": 0.0, "dimensions_of_bonding": 3, "is_polar": false, "nearest_neighbours_Å": {"Te–O": 1.96, "Ir–O": 1.97, "Ag–O": 2.39}, "neighbours": {"Ag": "6 O at 2.39 Å [AgO₆ octahedron]", "Ir": "6 O at 1.97 Å [IrO₆ octahedron, angles 80 to 95°]", "Te": "6 O at 1.96 Å [TeO₆ octahedron, angles 80 to 95°]", "O": "1 Te at 1.96 Å, 1 Ir at 1.97 Å (Te–O–Ir 100°) and 1 Ag at 2.39 Å"}, "shortest_distances_of_other_pairs_Å": {"Ag–Ir": 3.89}, "lowest_mixture_of_other_formulas": [{"formula": "AgTeO4", "space_group": "P2_1/c", "share_of_atoms": 0.667, "formation_energy_eV_per_atom": -0.724, "structure_is_by_analogy": true}, {"formula": "IrO2", "space_group": "P4_2/mnm", "share_of_atoms": 0.333, "formation_energy_eV_per_atom": -0.949, "structure_is_from": "the Materials Project"}], "energy_above_that_mixture_meV_per_atom": 22}, "structure": {"cell": {"a": 5.224, "c": 9.811}, "sites": [["Ag", "2b", 0, 0, 0], ["Ir", "2c", "1/3", "2/3", 0.25], ["Te", "2d", "2/3", "1/3", 0.25], ["O", "12i", -0.0008, 0.3734, 0.1404]], "relaxed_in": "r²SCAN", "before_relaxation": {"source": "a calculated one from the Alexandria database", "space_group": "P-31c", "cell": {"a": 5.299, "c": 9.896}, "sites": [["Ag", "2b", 0, 0, 0], ["Ir", "2c", "1/3", "2/3", 0.25], ["Te", "2d", "2/3", "1/3", 0.25], ["O", "12i", 0.0027, 0.374, 0.1398]]}}, "notes_on_the_results": {"notes": ["Through its 6 O, Ag shares corners with 6 Ir and 6 Te. Through its 6 O, Ir shares edges with 3 Te, and corners with 6 Ag. Through its 6 O, Te shares edges with 3 Ir, and corners with 6 Ag.", "The magnetic order is undecided, since the states that were compared may fill their orbitals differently.", "The band gap is indirect, from a point near k = (0.67, −0.33, 0.27) to a point near k = (0.25, 0.25, 0.38). The least direct gap lies at a point near k = (0.67, −0.33, 0.21). Here k is in the reciprocal axes of the conventional cell.", "With spin–orbit coupling it has no gap, as the valence and conduction bands overlap by at least 0.14 eV.", "Without a U, the gap in r²SCAN of a compound with moments on an open d shell can be several times too narrow.", "The two runs' gaps are none with the coupling and 0.09 eV without it, where one under 0.05 eV counts as none. The run with the coupling was started afresh, and also from larger moments. The starts ended within 0.1 meV per atom of each other, and the first is given.", "With spin–orbit coupling, Ir's spin density can point many ways within each atom, and r²SCAN has no unique form for that. The run with it takes the locally collinear form, which follows the spin's direction at each point. The gap and Ir's spin can depend strongly on that choice, and on the code. The projected form, which is the DFT code's default and takes only the spin along one axis, tends to give narrower gaps, and the multicollinear form wider ones. None is known to be the most accurate. We haven't tested this form's energies or densities of states against another code."]}, "run_times": {"relaxation_and_ground_state": ["The learned potential PET-MAD, first guess at the structure, which DFT may not use (18 atoms): 14 s on 4 vCPUs (AMD EPYC).", "r²SCAN single point, 6 runs (18 atoms): from 12 s (150 k-points, light settings) to 31 s (150 k-points, spin-polarised, light settings) on 4 vCPUs (AMD EPYC), summing to 2.0 min.", "r²SCAN single point, 21 runs (spin-polarised): from 7 s (18 atoms, 192 k-points, light settings) to 85 s (36 atoms, 250 k-points) on 16 vCPUs (AMD EPYC), summing to 8.2 min.", "r²SCAN relaxation, 7 runs (spin-polarised): from 20 s (18 atoms, 196 k-points, 7 steps) to 78 s (36 atoms, 90 k-points, 7 steps) on 16 vCPUs (AMD EPYC), summing to 5.8 min.", "r²SCAN single point with band energies, 2 runs (18 atoms, 405 k-points, spin-polarised): 75 s (bands at 36 k-points) and 2.0 min (bands at 270 k-points) on 16 vCPUs (AMD EPYC).", "r²SCAN single point with band energies (18 atoms, 120 k-points, bands at 15 k-points, spin-polarised): 2.7 min on 4 vCPUs (Intel Xeon).", "r²SCAN+SOC single point with band energies, 2 runs (18 atoms, 120 k-points, bands at 15 k-points, with a search for the band edges over many further k-points): 2.9 to 4.3 min each on 16 vCPUs (Intel Xeon).", "Together these used 6.8 vCPU-hours."]}}